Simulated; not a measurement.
{"formula": "Rh18Zn11B8", "space_group": "P4/mbm", "property": "optical response and colour of a metal", "method": {"name": "r²SCAN", "program": "dft", "known_error": "In our tests on 21 metals, its reflectance near 633 nm missed the measured one by 4 percentage points in the median, but by 19 to 28 in copper, TiN and AuAl₂, and in an earlier test by 38 in VN."}, "notes": ["The spectrum is that of independent particles, without local fields or spin–orbit coupling. The free electrons' damping isn't calculated, but taken as 0.1 eV. The transitions between bands are smeared by 0.1 eV, and their lifetimes, which would smooth peaks and dips, are left out.", "A reflectance is a flat surface's at normal incidence, and the colour is that of its mirror reflection in daylight. They and ε are means over polarisations. The film is free-standing and has that mean ε, and the sunlight is AM1.5G. The sphere is far smaller than the wavelength, and a value for a range is a mean over photon energy.", "The lowest plasmon is taken as the first energy at which ε₁ rises through zero with an ε₂ under 2, or under 5 if that zero is sharp. The strongest peak of energy loss can lie far higher. Over 8 eV ε₁ often grazes zero, so the plasmon can be many eV wide, and another zero could have counted. Its energy hasn't been tested against measurement."], "values": {"unscreened_plasma_energy_of_free_electrons_eV": 3.48, "least_unscreened_plasma_energy_over_polarisations_eV": 1.99, "polarisation_of_plasmon_and_onset": "along c", "lowest_plasmon_eV": 16.29, "interband_onset_eV": null, "reflectance_percent": {"450 nm": 47, "550 nm": 49, "633 nm": 51, "650 nm": 52}, "permittivity_at_633_nm": {"ε1": -0.22, "ε2": 17}, "interband_ε2": {"0.5 eV": 75, "0.75 eV": 42, "1 eV": 26, "1.25 eV": 24, "1.5 eV": 22, "2 eV": 17, "3 eV": 11, "5 eV": 8.0}, "plasmonic_quality_−ε1/ε2_at_633_nm": 0.01, "colour_CIELAB": {"L*": 76, "a*": 1, "b*": 3, "C*": 3}, "sunlight_absorbed_by_an_opaque_piece_percent": 43, "daylight_through_a_10_nm_film_percent": 28, "width_of_hyperbolic_range_eV": 0.0, "absorption_of_a_small_sphere_in_water_um2_per_um3": {"400 to 700 nm": 18, "700 to 1350 nm": 6.2}, "mean_interband_ε2_from_800_to_2500_nm": 34}, "structure": {"cell": {"a": 17.695, "c": 2.858}, "sites": [["Rh", "4g", 0.0802, 0.5802, 0], ["Rh", "8i", 0.0475, 0.3255, 0], ["Rh", "8i", 0.0658, 0.8989, 0], ["Rh", "8i", 0.0904, 0.7422, 0], ["Rh", "8i", 0.1593, 0.2115, 0], ["Zn", "2b", 0, 0, 0.5], ["Zn", "4h", 0.2127, 0.7127, 0.5], ["Zn", "4h", 0.3317, 0.8317, 0.5], ["Zn", "4h", 0.4494, 0.9494, 0.5], ["Zn", "8j", 0.032, 0.1876, 0.5], ["B", "8j", 0.0392, 0.6652, 0.5], ["B", "8j", 0.1234, 0.8329, 0.5]], "relaxed_in": "r²SCAN", "starting_structure": "a measured one from the Crystallography Open Database"}, "ground_state": {"method": "r²SCAN", "program": "dft", "energy_above_hull_meV_per_atom": 6, "magnetic_order": "none"}, "notes_on_the_results": {"notes": ["The free electrons' plasma energy is 3.48 eV (2.0 across c and 5.3 along c). The plasmon is given for light polarised along c, where the crystal conducts best. That polarisation's ε₁ first rises through zero at 1.90 eV, but with an ε₂ of 13 that is too damped to count as a plasmon. The lowest zero that is sharp, or has little loss, is the plasmon at 16.29 eV.", "For light polarised along c, the ε₂ of the transitions between bands is already over 1 at 0.3 eV, the lowest energy that is looked at, so no onset is given. A clear window, in which it stays under 1 just above the plasmon, is looked for only where the plasmon lies under 5 eV.", "At 633 nm, by axis, ε is −0.51 + 19i across c and 0.38 + 13i along c. Depending on the polarisation, it reflects 54% across c and 46% along c, a contrast of 7 points by the unrounded values.", "The absorption of a small sphere of it in water has no strong, clear peak between 0.5 and 5 eV, but rises to 48 μm² per μm³ by 5 eV. The sphere's plasmon needs ε₁ near −3.5 and a small ε₂.", "From 1.91 eV to 3.20 eV, ε₁ is negative for one polarisation and positive for another, and that is the widest of several such stretches. But to count as hyperbolic it has to be larger in size than ε₂ in both, and no such range is 0.05 eV wide. Within that stretch it comes nearest at 2.63 eV, where ε is −1.5 + 14i across c and 1.5 + 13i along c."]}, "run_times": {"this_property": ["r²SCAN single point with independent-particle optics (74 atoms, 64 k-points, 32-point k-mesh for the optics, 934 bands, k·p interpolation between the k-points): 5.8 min on 16 vCPUs (AMD EPYC)."]}}